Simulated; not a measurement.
{"formula": "Ta2Co3Ni3", "space_group": "Pmmm", "property": "electric field gradients and quadrupole couplings", "method": {"name": "r²SCAN", "program": "our DFT code", "known_error": "In our tests on 74 crystals, none a known magnet or with a U, 83 quadrupole couplings lay typically 10% from the measured ones, but small ones can be far off, and in four salts with nearly degenerate d orbitals Fe's Mössbauer splittings were mostly 1.6 to 3 times too large."}, "notes": ["The gradients are for atoms at rest. Vzz is the tensor's principal value of largest size. A coupling is the size of eQVzz/h, for the isotope's tabulated quadrupole moment Q (Stone, IAEA, INDC(NDS)-0833, 2021). A site's number counts its element's sites in the structure's order.", "Spin–orbit coupling is left out, which can move the gradients at and beside Ta. In our tests it moved some heavy elements' by next to nothing, and Bi's in Bi₂Se₃ by over half.", "The gradients are those of the magnetic state, whose order, uneven filling of the orbitals or slight distortion can give a site a gradient or an asymmetry that the structure's symmetry forbids. Where it makes a site's atoms differ, the largest is given. An NQR line leaves out the hyperfine field of that order, which would split it.", "The remaining notes are on the crystal's structure and ground state.", "r²SCAN puts the magnetic metals Cr, Fe and Co too low in energy beside many of their compounds, so one that has been made can seem unstable, most of all where that element is among its competing phases."], "caution": "Some of these results are doubtful; see the notes after them.", "values": {"sites": {"Ta": {"Vzz_1e21_V_per_m2": 0.52, "asymmetry": 0.93, "isotope": "181Ta", "quadrupole_coupling_size_MHz": 39.9, "highest_NQR_line_MHz": 7.75}, "Co1": {"Vzz_1e21_V_per_m2": 1.75, "asymmetry": 0.17, "Vzz_axis": "along c", "isotope": "59Co", "quadrupole_coupling_size_MHz": 17.7, "highest_NQR_line_MHz": 3.79}, "Co2": {"Vzz_1e21_V_per_m2": -2.18, "asymmetry": 0.14, "Vzz_axis": "along b", "isotope": "59Co", "quadrupole_coupling_size_MHz": 22.1, "highest_NQR_line_MHz": 4.72}, "Co3": {"Vzz_1e21_V_per_m2": 1.35, "asymmetry": 0.14, "Vzz_axis": "along c", "isotope": "59Co", "quadrupole_coupling_size_MHz": 13.7, "highest_NQR_line_MHz": 2.94}, "Ni1": {"Vzz_1e21_V_per_m2": -2.82, "asymmetry": 0.06, "isotope": "61Ni", "quadrupole_coupling_size_MHz": 11.0, "highest_NQR_line_MHz": 5.53}, "Ni2": {"Vzz_1e21_V_per_m2": -1.75, "asymmetry": 0.12, "isotope": "61Ni", "quadrupole_coupling_size_MHz": 6.86, "highest_NQR_line_MHz": 3.44}}}, "structure": {"cell": {"a": 3.624, "b": 3.688, "c": 7.086}, "sites": [["Ta", "2q", 0, 0, 0.2464], ["Co", "1b", 0.5, 0, 0], ["Co", "1d", 0.5, 0, 0.5], ["Co", "1e", 0, 0.5, 0], ["Ni", "1g", 0, 0.5, 0.5], ["Ni", "2t", 0.5, 0.5, 0.2497]], "relaxed_in": "r²SCAN", "starting_structure": "a calculated one from the Alexandria database"}, "ground_state": {"method": "r²SCAN", "program": "our DFT code", "energy_above_hull_meV_per_atom": 35, "magnetic_order": "ferromagnetic"}, "notes_on_the_results": {"notes": ["By Löwdin's projections, Co1's d orbitals hold 7.93 electrons, and dxy + dx²−y² − (dxz + dyz)/2 − dz² is +0.01, with z along the axis of Vzz; Co2's d orbitals hold 7.96 electrons, and dxy + dx²−y² − (dxz + dyz)/2 − dz² is −0.02, with z along the axis of Vzz; Co3's d orbitals hold 7.93 electrons, and dxy + dx²−y² − (dxz + dyz)/2 − dz² is 0.00, with z along the axis of Vzz. These counts move charge from anions to cations, so they compare only between sites with like neighbours, and to about 0.03 electron. A positive imbalance makes Vzz more positive, but uneven p orbitals, which aren't counted, often outweigh it.", "The gradient at Ni1 and Ni2 is less sure than the known error says. In our repeats of gradients over 0.3 × 10²¹ V/m² that passed our other checks, our DFT code's and VASP's sizes differed by over a quarter at 17 of 48 sites of Ni and 12 of 44 of Ir, against 4% of all others.", "At Ta, Ni1 and Ni2, a coarser mesh of k-points may change the gradient by up to a quarter, or by 0.04 × 10²¹ V/m² where it is small.", "Where the asymmetry is near 1, Vzz's sign and axis say little.", "The remaining notes are on the crystal's structure and ground state.", "DFT often gives a metal weak moments that the real one lacks, so this one's may not be real."]}, "run_times": {"this_property": ["Our DFT code, r²SCAN single point with electric field gradients, 2 runs (8 atoms, spin-polarised): 1.7 min (2,002 k-points) and 3.1 min (4,096 k-points) on 16 vCPUs (AMD EPYC).", "Our DFT code, r²SCAN single point (8 atoms, 896 k-points, spin-polarised): 63 s on 16 vCPUs (AMD EPYC).", "Together these used 93 vCPU-minutes."]}}